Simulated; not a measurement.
{"formula": "La4CuGe8", "space_group": "Pmm2", "property": "optical response and colour of a metal", "method": {"name": "r²SCAN", "program": "dft", "known_error": "In our tests on 21 metals, its reflectance near 633 nm missed the measured one by 4 percentage points in the median, but by 19 to 28 in copper, TiN and AuAl₂, and in an earlier test by 38 in VN."}, "notes": ["The spectrum is that of independent particles, without local fields or spin–orbit coupling. The free electrons' damping isn't calculated, but taken as 0.1 eV. The transitions between bands are smeared by 0.1 eV, and their lifetimes, which would smooth peaks and dips, are left out.", "A reflectance is a flat surface's at normal incidence, and the colour is that of its mirror reflection in daylight. They and ε are means over polarisations. The film is free-standing and has that mean ε, and the sunlight is AM1.5G. The sphere is far smaller than the wavelength, and a value for a range is a mean over photon energy. The dip is the lowest clear local minimum from 390 to 750 nm, and its place is only rough.", "r²SCAN misplaces the f levels of La, so the transitions from or to them are unreliable.", "The lowest plasmon is taken as the first energy at which ε₁ rises through zero with an ε₂ under 2, or under 5 if that zero is sharp. The strongest peak of energy loss can lie far higher. Over 8 eV ε₁ often grazes zero, so the plasmon can be many eV wide, and another zero could have counted. Its energy hasn't been tested against measurement."], "structure": {"cell": {"a": 4.049, "b": 4.205, "c": 17.953}, "sites": [["La", "1a", 0, 0, 0], ["La", "1b", 0, 0.5, 0.5018], ["La", "1c", 0.5, 0, 0.2189], ["La", "1d", 0.5, 0.5, 0.7144], ["Cu", "1a", 0, 0, 0.789], ["Ge", "1a", 0, 0, 0.369], ["Ge", "1a", 0, 0, 0.652], ["Ge", "1b", 0, 0.5, 0.1519], ["Ge", "1b", 0, 0.5, 0.8648], ["Ge", "1c", 0.5, 0, 0.5698], ["Ge", "1c", 0.5, 0, 0.8635], ["Ge", "1d", 0.5, 0.5, 0.0688], ["Ge", "1d", 0.5, 0.5, 0.3529]], "relaxed_in": "r²SCAN", "starting_structure": "a guess, made by putting other elements into another crystal's structure, and relaxing or resizing it with learned potentials"}, "values": {"unscreened_plasma_energy_of_free_electrons_eV": 3.59, "least_unscreened_plasma_energy_over_polarisations_eV": 0.76, "polarisation_of_plasmon_and_onset": "along a", "lowest_plasmon_eV": 13.88, "interband_onset_eV": null, "reflectance_percent": {"450 nm": 47, "550 nm": 49, "633 nm": 52, "650 nm": 53}, "permittivity_at_633_nm": {"ε1": 0.35, "ε2": 16}, "dip_in_reflectance": {"wavelength_nm": 400, "reflectance_percent": 42}, "interband_ε2": {"0.5 eV": 51, "0.75 eV": 27, "1 eV": 28, "1.25 eV": 24, "1.5 eV": 22, "2 eV": 16, "3 eV": 12, "5 eV": 9.6}, "colour_CIELAB": {"L*": 76, "a*": 1, "b*": 3, "C*": 3}, "sunlight_absorbed_by_an_opaque_piece_percent": 46, "daylight_through_a_10_nm_film_percent": 29, "width_of_hyperbolic_range_eV": 0.0, "absorption_of_a_small_sphere_in_water_um2_per_um3": {"400 to 700 nm": 16, "700 to 1350 nm": 5.3}, "mean_interband_ε2_from_800_to_2500_nm": 29}, "ground_state": {"method": "r²SCAN", "program": "dft", "energy_above_hull_meV_per_atom": 78, "magnetic_order": "none"}, "notes_on_the_results": {"notes": ["The free electrons' plasma energy is 3.59 eV (4.6 along a, 4.1 along b and 0.8 along c). The plasmon is given for light polarised along a, where the crystal conducts best. That polarisation's ε₁ first rises through zero at 1.28 eV, but with an ε₂ of 28 that is too damped to count as a plasmon. The lowest zero that is sharp, or has little loss, is the plasmon at 13.88 eV.", "For light polarised along a, the ε₂ of the transitions between bands is already over 1 at 0.3 eV, the lowest energy that is looked at, so no onset is given. A clear window, in which it stays under 1 just above the plasmon, is looked for only where the plasmon lies under 5 eV.", "At 633 nm, by axis, ε is −4.5 + 18i along a, −5.1 + 18i along b and 11 + 13i along c. Depending on the polarisation, it reflects 57% along a, 58% along b and 42% along c, a contrast of 16 points.", "The absorption of a small sphere of it in water has no strong, clear peak between 0.5 and 5 eV, but rises to 55 μm² per μm³ by 5 eV. The sphere's plasmon needs ε₁ near −3.5 and a small ε₂.", "From 0.3 eV, the lowest energy that is looked at, to 3.13 eV, ε₁ is negative for one polarisation and positive for another, and that is the widest of several such stretches. But to count as hyperbolic it has to be larger in size than ε₂ in both, and no such range is 0.05 eV wide. Within that stretch it comes nearest at 0.78 eV, where ε is −20 + 32i along a, −13 + 36i along b and 13 + 21i along c."]}, "run_times": {"this_property": ["r²SCAN single point with independent-particle optics (13 atoms, 216 k-points, 108-point k-mesh for the optics, 223 bands, k·p interpolation between the k-points): 7.0 min on 4 vCPUs (Intel Xeon)."]}}